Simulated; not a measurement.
{"formula": "Er3Pd20P6", "space_group": "Fm-3m", "property": "relaxed structure and formation energy", "method": {"name": "r²SCAN", "program": "our DFT code", "known_error": "On compounds of trivalent lanthanides with 4f in the core in our tests, it missed measured volumes by 1.5% and five formation enthalpies by 0.1 eV per atom on average. Its competing phases and elements may have used any of our builds. Put on one zero, their energies agreed within 0.13 meV per atom in nine of ten, but about one magnetic run in fifty ended in another state."}, "notes": ["A learned potential took the relaxation's first steps, and DFT finished it. No distortion of lower symmetry was looked for, except any that an order of spins or orbitals brings, so the crystal may be unstable against one.", "The hull is built from a list of measured and predicted phases of these elements, in the same method. Most of those were relaxed by a learned potential and then loosely by DFT, which in a few left the potential's cell as it was.", "The states at the Fermi level are averaged over about 0.1 eV.", "A label such as Er1 counts that element's sites, in the structure's order.", "Our list of phases has no other structure of this formula, so none was compared.", "Er is calculated as trivalent, with its 4f electrons held in the core, so their moment and levels are left out. Its PAW file is pslibrary's, regenerated with an added f projector that was set by agreement with VASP.", "Holding 4f in the core leaves false steps in formation energy from one lanthanide to the next. The energy above the hull mostly cancels these steps. A frozen 4f shell overstates the lanthanides' contraction."], "structure": {"cell": {"a": 12.151}, "sites": [["Er", "4a", 0, 0, 0], ["Er", "8c", 0.25, 0.25, 0.25], ["Pd", "32f", 0.3838, 0.3838, 0.3838], ["Pd", "48h", 0, 0.1726, 0.1726], ["P", "24e", 0.2632, 0, 0]], "relaxed_in": "r²SCAN", "before_relaxation": {"source": "a calculated one from the Materials Project", "space_group": "Fm-3m", "cell": {"a": 12.163}, "sites": [["Er", "4a", 0, 0, 0], ["Er", "8c", 0.25, 0.25, 0.25], ["Pd", "32f", 0.384, 0.384, 0.384], ["Pd", "48h", 0, 0.1726, 0.1726], ["P", "24e", 0.2631, 0, 0]]}}, "values": {"formation_energy_eV_per_atom": -0.779, "energy_above_hull_meV_per_atom": 0, "band_gap_eV": 0.0, "states_at_fermi_level_per_eV_per_atom": 0.42, "unenhanced_sommerfeld_coefficient_mJ_per_K2_per_mol_of_atoms": 0.98, "density_g_per_cm3": 10.43, "volume_Å3_per_atom": 15.47, "magnetic_order_without_4f_moments": "none", "dimensions_of_bonding": 3, "is_polar": false, "nearest_neighbours_Å": {"Pd–P": 2.37, "Er–Pd": 2.82}, "neighbours": {"Er1": "12 Pd at 2.97 Å and 6 P at 3.20 Å", "Er2": "16 Pd (4 at 2.82 and 12 at 3.32 Å)", "Pd1": "3 P at 2.48 Å, 1 Er at 2.82 Å and 9 Pd (3 at 2.82 and 6 at 3.01 Å)", "Pd2": "2 P at 2.37 Å (145° apart), 9 Pd (1 at 2.66, 4 at 2.97 and 4 at 3.01 Å) and 3 Er (1 at 2.97 and 2 at 3.32 Å)", "P": "8 Pd (4 at 2.37 and 4 at 2.48 Å) and 1 Er at 3.20 Å"}, "lowest_mixture_of_other_formulas": [{"formula": "Er2Pd21P6", "space_group": "Fm-3m", "share_of_atoms": 0.75, "formation_energy_eV_per_atom": -0.69, "structure_is_from": "Alexandria"}, {"formula": "ErPd5P", "space_group": "P4/mmm", "share_of_atoms": 0.166, "formation_energy_eV_per_atom": -0.835, "structure_is_from": "Alexandria"}, {"formula": "ErPdP", "space_group": "Pnma", "share_of_atoms": 0.084, "formation_energy_eV_per_atom": -1.404, "structure_is_from": "the Materials Project"}], "energy_above_that_mixture_meV_per_atom": -5}, "notes_on_the_results": {"notes": ["Through its 6 P, Er1 shares edges with 12 Pd, and corners with 24 Pd. Through its 3 P, Pd1 shares edges with 3 Pd, and corners with 3 Er and 15 Pd (Pd–P–Pd 77 to 141°). Through its 2 P, Pd2 shares an edge with 1 Er, and corners with 14 Pd (Pd–P–Pd 77 to 141°).", "The formation energy is relative to hcp Er (taken without spin, though weak 5d moments would lower that metal by about 20 meV per atom in r²SCAN with 4f frozen), fcc Pd (ferromagnetic in r²SCAN, unlike the real metal; the moments lower that metal by about 10 meV per Pd atom) and black P (measured enthalpies usually start from red P or else from white P, which lies higher).", "The relaxed crystal is itself among the listed phases, one from the Materials Project, and the Materials Project or the COD lists a sample in its space group.", "No lower state came from starting with parallel spins."]}, "run_times": {"relaxation_and_ground_state": ["The learned potential PET-OMat, first guess at the structure, which DFT may not use (29 atoms): 10 s on 4 vCPUs (AMD EPYC).", "Our DFT code, r²SCAN single point, 4 runs (29 atoms): from 11 s (4×4×4 k-mesh, light settings) to 25 s (3×3×3 k-mesh, spin-polarised) on 4 vCPUs, summing to 69 s.", "Our DFT code, r²SCAN single point (29 atoms, 6×6×6 k-mesh): 13 s on 16 vCPUs (AMD EPYC).", "Our DFT code, r²SCAN relaxation (29 atoms, 5×5×5 k-mesh, 5 steps): 17 s on 16 vCPUs (AMD EPYC).", "Our DFT code, r²SCAN single point with band energies (29 atoms, 5×5×5 k-mesh, bands at 29 k-points): 19 s on 16 vCPUs (AMD EPYC).", "Together these used 18 vCPU-minutes."]}}